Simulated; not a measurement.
{"step": "SiFN(CH3)2* → SiN(CH3)2* + F*", "face": "HfSi(210)", "about": "Part of a network of reactions for the thermal atomic layer deposition of HfSi on itself. The slab was cut from the crystal at rev-vdW-DF2's lattice (a = 6.878, b = 3.778, c = 5.234 Å), and is 6.0 Å thick, with its lowest 42% of atoms held and Si outermost. In rev-vdW-DF2 it had the lowest surface energy of 39 endings of 9 low-index faces that aren't polar, each in its smallest cell, at chemical potentials midway between those of the film's equilibria with its two neighbouring solids. In rev-vdW-DF2's tests of this slab with Cl, CO and an adatom, a finer k-mesh than the energies' moved an energy of adsorption by up to 0.004 eV (0.2%), a wider cell (where the site was the same) by 0.009 eV (0.5%), and more held layers by 0.07 eV (4.1%), where the percentages are of those energies' mean size.", "method": "Plane-wave PAW DFT in our DFT code. rev-vdW-DF2 made the structures and vibrations, from starts that learned potentials proposed, and r²SCAN+rVV10, optB88-vdW and RPBE are single points on those structures. optB88-vdW is close kin to rev-vdW-DF2, so their agreement shows little, and RPBE has no dispersion, so it binds large fragments too weakly. A star marks what is adsorbed. Each fragment is alone in its cell on a clean face, where a film that grows is crowded and rough. Energies are electronic, with no zero-point energy unless they say so. The slab is Hf24Si24, with its lowest 20 atoms held, in a cell of 1.07 nm² by 25 Å, with a dipole correction. Its k-mesh is 2×2 shifted for structures and 3×3 for energies, which are extrapolated from a Gaussian smearing of 0.2 eV. Each energy had a search for lower electronic states. rev-vdW-DF2's also tested for a magnet, and the other methods have spin only where it found one. Wavenumbers are with the slab held still, so by the reduced mass the stretch of a bond to one of its atoms is too low, by up to about half where that atom is much the lighter. Reactants and products are each at their lowest found, and apart, from runs that aren't among those timed here. Atoms count as bonded within 1.22 times the sum of their covalent radii plus 0.1 Å, and hollows of different stacking aren't told apart.", "search": "The learned potential PET-MAD began 18 scans and 40 guesses with the bonds half made, and refined the lowest, which it also tried at 24 other places. Another learned potential climbed from 32 copies of the lowest tops. DFT tried 3 of the lowest paths, and a lower one may exist. Moves between sites and conformers are taken to be faster than the step. One calculator jumped between all these structures, which is the likely cause of any warning on its trajectory's energy.", "known_errors": ["Against 15 barriers of small molecules on Ru, Rh, Ir and NiAl, derived from measurements (three are those of functionals that match molecular beams, one of them RPBE), the mean absolute error was 0.41 eV (46% of the mean size) in rev-vdW-DF2, 0.50 (55%) in r²SCAN+rVV10, 0.35 (39%) in optB88-vdW and 0.16 (18%) in RPBE. On average rev-vdW-DF2 put the 7 from the gas 0.56 eV (77%) too low, the 5 splittings on the surface 0.29 eV (31%) too low and the 3 recombinations 0.28 eV (22%) too high. In rev-vdW-DF2, 29 differences between them of over 0.2 eV (0.87 on average) were 58% off, and 86% had the right sign. So rev-vdW-DF2 missed our pass mark (0.2 eV and 25%, with differences under 50% off and 85% right in sign). RPBE met it. Trends between faces are barely tested. No measured case had a halogen, a precursor or a large ligand, or was on Mo or a silicide.", "A random 162 steps were searched again on PET-MAD alone, about three times as hard and from another seed. In rev-vdW-DF2 its top was over 0.1 eV lower (about 14% of a typical barrier) in 24, and that much higher in 11. Only 10 of the lower ones were converged saddles that lead to the products, and those were at most 0.5 eV lower.", "As a test of the program alone, VASP made r²SCAN+rVV10 single points on the same structures for 1099 steps of smaller fragments without spin. Its barriers differed from our DFT code's by a mean 0.004 eV (0.6% of their mean size), and by at most 0.03."], "outcome": "The top is a saddle that was converged on DFT's forces, with a negative curvature along its mode. DFT relaxations from its two sides gave the structures before and after it. Those could stop at 0.05 eV/Å, so either may be a shelf and no true minimum.", "top_above_the_reactants_eV": {"rev-vdW-DF2": 0.55, "r²SCAN+rVV10": 0.73, "optB88-vdW": 0.54, "RPBE": 0.68, "range": "0.19 eV, 30% of their mean size (0.19 eV without RPBE)"}, "reaction_energy_eV": {"rev-vdW-DF2": -0.14, "r²SCAN+rVV10": -0.03, "optB88-vdW": -0.18, "RPBE": -0.12, "range": "0.15 eV, 128% of their mean size (0.15 eV without RPBE)", "signs": "too near zero to tell"}, "rates": {"about": "By transition-state theory, at kT/h over the highest in free energy of the top and the two sides, with no tunnelling, diffusion or count of equivalent paths. Where two fragments meet, a constant is per site, and is to be multiplied by both coverages. The adsorbate's atoms vibrate harmonically on a rigid slab, with imaginary modes and those under 50 cm⁻¹ raised to that, which understates the entropy of what is loosely bound.", "°C": [200, 300, 400], "forward": {"rev-vdW-DF2_zero_point_change_to_the_top_eV": -0.05, "rev-vdW-DF2_prefactor_over_the_top_at_300_°C_per_s": "6.1e+12", "log10_rate_constant_per_s": {"rev-vdW-DF2": [7.4, 8.4, 9.1], "r²SCAN+rVV10": [5.4, 6.7, 7.7], "optB88-vdW": [7.5, 8.5, 9.2], "RPBE": [6.0, 7.3, 8.1], "range": [2.1, 1.8, 1.5], "range_without_RPBE": [2.1, 1.8, 1.5]}}, "backward": {"rev-vdW-DF2_zero_point_change_to_the_top_eV": -0.02, "rev-vdW-DF2_prefactor_over_the_top_at_300_°C_per_s": "4.6e+12", "log10_rate_constant_per_s": {"rev-vdW-DF2": [5.6, 6.9, 7.8], "r²SCAN+rVV10": [4.7, 6.1, 7.1], "optB88-vdW": [5.2, 6.5, 7.5], "RPBE": [4.4, 5.9, 6.9], "range": [1.2, 1.0, 0.9], "range_without_RPBE": [0.9, 0.8, 0.7]}}}, "in_rev-vdW-DF2": {"apart": {"SiFN(CH3)2*": "N to 1 Hf; Si to 2 Hf and 1 Si", "SiN(CH3)2*": "N to 1 Hf; Si to 2 Hf and 1 Si", "F*": "F to 1 Hf"}, "along_the_path": {"before": {"eV_against_the_top_on_the_structures_mesh": -0.32, "parting_Si10–F11_Å": 1.66, "bonded": "N to 1 Hf; Si to 2 Hf and 1 Si"}, "top": {"eV_against_the_top_on_the_structures_mesh": 0.0, "parting_Si10–F11_Å": 2.26, "bonded": "N to 1 Hf; Si to 3 Hf and 1 Si; F to 1 Hf"}, "after": {"eV_against_the_top_on_the_structures_mesh": -0.77, "parting_Si10–F11_Å": 4.43, "bonded": "N to 1 Hf; Si to 2 Hf and 1 Si; F to 1 Hf"}}, "at_the_top": {"bonds_to_the_slab_Å": {"N5–Hf(s)": [2.42], "Si10–Hf(s)": [2.55, 2.97, 3.34], "Si10–Si(s)": [2.77], "F11–Hf(s)": [2.08]}, "own_bonds_Å": {"C1–N5": 1.48, "N5–C6": 1.49, "N5–Si10": 1.85, "Si10–F11": 2.26}, "bader_charge_e": -0.82, "bader_charges_e": {"C1": 0.29, "N5": -1.41, "C6": 0.27, "Si10": 0.7, "F11": -0.77}, "work_function_eV": {"clean": 4.4, "with_it": 3.92}, "d_band_centre_of_the_bonded_atoms_when_clean_eV": 1.4, "largest_move_of_a_slab_atom_Å": 0.29, "wavenumbers_cm-1": "186i 81 96 112 159 167 183 210 219 251 295 337 386 416 559 885 1003 1074 1087 1129 1202 1381 1407 1425 1426 1443 1446 2902 2910 2973 2976 3003 3015", "structure_Å": "C1 0.00 0.00 2.56; H2 0.36 -0.40 3.53; H3 -0.94 0.54 2.73; H4 -0.19 -0.84 1.89; N5 1.00 0.92 1.98; C6 1.25 2.01 2.97; H7 1.50 1.60 3.96; H8 2.07 2.66 2.63; H9 0.34 2.62 3.06; Si10 2.59 0.19 1.38; F11 2.65 -2.03 1.76; Hf(s) 0.71 1.80 -0.25; Si(s) 1.25 -0.73 -0.86; Hf(s) 3.74 0.49 -0.88; Hf(s) 3.05 -2.73 -0.16"}}, "run_times": ["a search for a fragment's poses with the learned potential PET-MAD (59 atoms): 338 s on 16 vCPUs (AMD EPYC).", "a search for a step's saddles with the learned potential PET-MAD (59 atoms): 782 s on 16 vCPUs (Intel Xeon).", "rev-vdW-DF2 search for a saddle and its ends in our DFT code, with the learned potential PET-MAD choosing the steps, 2 runs (59 atoms): 310 to 661 s each on 16 vCPUs (AMD EPYC).", "rev-vdW-DF2 relaxation of a slab in our DFT code (48 atoms): 69 s on 16 vCPUs (Intel Xeon).", "rev-vdW-DF2 single point on a slab in our DFT code, with a search for lower electronic states, 3 runs (48 to 59 atoms): 46 to 234 s each on 16 vCPUs (AMD EPYC).", "r²SCAN+rVV10 single point on a slab in our DFT code, with a search for lower electronic states, 2 runs (48 to 59 atoms): 94 to 160 s each on 16 vCPUs (AMD EPYC).", "optB88-vdW single point on a slab in our DFT code, with a search for lower electronic states, 2 runs (48 to 59 atoms): 55 to 134 s each on 16 vCPUs (Intel Xeon).", "RPBE single point on a slab in our DFT code, with a search for lower electronic states, 2 runs (48 to 59 atoms): 33 to 59 s each on 16 vCPUs (AMD EPYC, Intel Xeon).", "searches for saddles and their ends with a learned potential, and not DFT (59 atoms): 26 s on one shared H100.", "rev-vdW-DF2 force constants of an adsorbate by finite differences in our DFT code, 2 runs (59 atoms): 676 to 869 s each on 16 vCPUs (Intel Xeon)."]}